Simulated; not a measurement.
{"formula": "AsTe", "space_group": "P-1", "property": "band gap", "method": {"name": "HSE06, without phonons or spin–orbit coupling, but for the values that name the coupling", "program": "dft", "known_error": "In our tests on 27 semiconductors to which it gave under 1 eV, HSE06 missed the measured gap by 0.2 eV on average."}, "notes": ["HSE06's band edges were sought on its k-mesh, at points where the ground state's bands lie at or near their edges, and where its own levels pointed to a narrower gap. So a place that symmetry doesn't fix is usually taken from those bands, and is only rough.", "The change that spin–orbit coupling makes to the gap is from HSE06 made self-consistent with it.", "Coordinates of k are in the reciprocal axes of the conventional cell."], "caution": "The crystal's structure or ground state is in some doubt; see the notes after the results.", "structure": {"cell": {"a": 4.704, "b": 4.575, "c": 6.031, "alpha": 90.27, "beta": 77.63, "gamma": 80.3}, "sites": [["As", "2i", 0.1588, 0.1824, 0.4236], ["Te", "2i", 0.382, 0.2123, 0.7872]], "relaxed_in": "r²SCAN+rVV10", "starting_structure": "a calculated one from the Alexandria database"}, "values": {"band_gap_eV": 0.3, "gap_type": "indirect", "valence_top_at": "zone-boundary point k = (0.5, 0.5, 0.5)", "conduction_bottom_at": "near k = (0.33, −0.25, 0.34)", "least_direct_gap_eV": 0.54, "least_direct_gap_at": "near k = (0.33, −0.26, 0.34)", "band_gap_with_spin_orbit_eV": 0.29, "least_direct_gap_with_spin_orbit_eV": 0.54}, "ground_state": {"method": "r²SCAN+rVV10", "program": "dft", "energy_above_hull_meV_per_atom": 85, "band_gap_eV": 0.0, "band_gap_with_spin_orbit_eV": 0.0, "magnetic_order": "none"}, "notes_on_the_results": {"notes": ["The remaining notes are on the crystal's structure and ground state.", "Another structure of this formula, one built by analogy with a form of SbTe, in space group P-3m1, whose strongest bonds, judged by their lengths, form layers, lies 48 meV per atom below the crystal.", "The ground state's bands, in r²SCAN+rVV10, touch or overlap only slightly, and that functional can close a real gap."]}, "run_times": {"this_property": ["HSE06 single point with band energies, 6 runs (4 atoms): from 11 s (90 k-points, bands at 15 k-points) to 15 s (120 k-points, bands at 5 k-points) on 16 vCPUs (AMD EPYC), summing to 78 s.", "HSE06+SOC single point with band energies, 3 runs (4 atoms, 90 k-points): from 61 s (bands at 3 k-points) to 87 s (bands at 15 k-points) on 16 vCPUs (AMD EPYC), summing to 3.8 min.", "Together these used 81 vCPU-minutes."]}}